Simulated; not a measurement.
{"formula": "Sr10MgRu4O20", "space_group": "I4/m", "property": "electronic permittivity and Born charges", "method": {"name": "HSE06 perturbation theory, with the ions held, on the structure from r²SCAN, in its magnetic order", "program": "dft", "known_error": "In our tests of HSE06 on 15 magnetic insulators, beside four in which it gave no value or didn't finish, the electronic permittivity was typically 6% from the measured one, and no crystal's mean error was much over 10%, except in two compounds of Eu, whose values were 20 and 51% too high, but no tested crystal had a moment on a 4d or 5d metal."}, "notes": ["The indices and the reflectance, at normal incidence, hold well below the gap and above the vibrations, and the polarisability is by Clausius and Mossotti's relation. A single permittivity is a mean over directions, and the single index and the reflectance follow from the mean electronic permittivity. The principal indices are listed lowest first, and the birefringence is their spread.", "Tensors have x along a and y in the plane of a and b, and a Born tensor is that of the atom at its site's listed position, with a row for each direction of the field. An element's sites are numbered in the structure's order.", "The structure's stability wasn't tested in HSE06.", "The remaining notes are on the crystal's structure and ground state.", "r²SCAN can choose the wrong magnetic order, or give one to a crystal that really has none."], "caution": "Some of these results are doubtful; see the notes after them.", "values": {"electronic_permittivity": 15.7, "refractive_index": 3.96, "principal_refractive_indices": [2.109, 4.613, 4.613], "birefringence": 2.504, "reflectance_below_the_gap": 0.356, "electronic_polarisability_Å3_per_formula_unit": 95.0, "electronic_permittivity_tensor": [[21.3, 0, 0], [0, 21.3, 0], [0, 0, 4.45]], "born_charges_e": [{"site": "Sr1", "mean": 5.28, "tensor": [[6.67, -5.65, 0], [5.65, 6.67, 0], [0, 0, 2.51]]}, {"site": "Sr2", "mean": 1.87, "tensor": [[0.66, -2.36, -3.04], [-5.42, 2.14, 3.8], [-0.07, -0.22, 2.81]]}, {"site": "Mg", "mean": 3.3, "tensor": [[3.91, 5.75, 0], [-5.75, 3.91, 0], [0, 0, 2.06]]}, {"site": "Ru", "mean": 5.25, "tensor": [[-3.72, -12.97, 0], [-4.98, 15.15, 0], [0, 0, 4.32]]}, {"site": "O1", "mean": 12.23, "tensor": [[32.87, 18.53, 0], [14.65, 4.83, 0], [0, 0, -1.01]]}, {"site": "O2", "mean": -3.08, "tensor": [[-3.31, -1.43, 0], [1.43, -3.31, 0], [0, 0, -2.62]]}, {"site": "O3", "mean": -2.84, "tensor": [[-0.35, -2.3, 0], [3.36, -6.7, 0], [0, 0, -1.48]]}, {"site": "O4", "mean": -9.59, "tensor": [[-9.52, 16.45, 0], [7.75, -18.14, 0], [0, 0, -1.11]]}, {"site": "O5", "mean": -2.3, "tensor": [[-2.56, -0.51, 6.64], [-1.05, -0.68, -12.21], [0.03, 0.06, -3.65]]}]}, "structure": {"cell": {"a": 8.677, "c": 12.734}, "sites": [["Sr", "4e", 0, 0, 0.3535], ["Sr", "16i", 0.0971, 0.2926, 0.1468], ["Mg", "2a", 0, 0, 0], ["Ru", "8h", 0.199, 0.6006, 0], ["O", "4c", 0, 0.5, 0], ["O", "4e", 0, 0, 0.1662], ["O", "8h", 0.1009, 0.7923, 0], ["O", "8h", 0.2988, 0.3991, 0], ["O", "16i", 0.1016, 0.2988, 0.3399]], "relaxed_in": "r²SCAN", "starting_structure": "a guess, made by putting other elements into another crystal's structure, and relaxing or resizing it with learned potentials"}, "ground_state": {"method": "r²SCAN", "program": "dft", "energy_above_hull_meV_per_atom": 0, "magnetic_order": "antiferromagnetic"}, "notes_on_the_results": {"notes": ["For one entry of the Born tensor of the site O1, r²SCAN gives 1.89 e and HSE06 gives 32.87 e. So large a difference is rare in our runs, and either calculation's Born charges may be far off, as may any figure that rests on them.", "Where the gap without exact exchange is narrow or closed, as it is here, HSE06's electronic permittivity can be far off.", "In HSE06, a Born charge on O is over +5 e in one direction, as in very few of our runs. So the electrons may be near an instability, and these values far off.", "The remaining notes are on the crystal's structure and ground state.", "Against the structure on which the magnetic orders were first compared, the lowest one's relaxation strains the crystal by up to 1.1%.", "Without a U, the gap in r²SCAN of a compound with moments on an open d shell can be several times too narrow.", "The ground state leaves out spin–orbit coupling, which is strong on Ru, and can change or remove the moments, and with them the order and any gap."]}, "run_times": {"this_property": ["HSE06 single point (35 atoms, 16 k-points, spin-polarised): 51 s on 16 vCPUs (AMD EPYC).", "HSE06 DFPT permittivity and Born charges with their ground state (35 atoms, 16 k-points, further k-points of its own for the field's response, spin-polarised): 40 min on 32 vCPUs (Intel Xeon).", "Together these used 22 vCPU-hours."]}}